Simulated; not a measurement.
{"formula": "Sr2LaIn", "space_group": "P4mm", "property": "optical response and colour of a metal", "method": {"name": "r²SCAN", "program": "dft", "known_error": "In our tests on 21 metals, its reflectance near 633 nm missed the measured one by 4 percentage points in the median, but by 19 to 28 in copper, TiN and AuAl₂, and in an earlier test by 38 in VN."}, "notes": ["The spectrum is that of independent particles, without local fields or spin–orbit coupling. The free electrons' damping isn't calculated, but taken as 0.1 eV. The transitions between bands are smeared by 0.1 eV, and their lifetimes, which would smooth peaks and dips, are left out.", "A reflectance is a flat surface's at normal incidence, and the colour is that of its mirror reflection in daylight. They and ε are means over polarisations. The film is free-standing and has that mean ε, and the sunlight is AM1.5G. The sphere is far smaller than the wavelength, and a value for a range is a mean over photon energy.", "These are the figures of the magnetic order that is given, and can change much with that order. The plasma energy and colour can be far off if the moments are false. r²SCAN misplaces the f levels of La, so the transitions from or to them are unreliable.", "The lowest plasmon is taken as the first energy at which ε₁ rises through zero with an ε₂ under 2, or under 5 if that zero is sharp. The strongest peak of energy loss can lie far higher. Over 8 eV ε₁ often grazes zero, so the plasmon can be many eV wide, and another zero could have counted. Its energy hasn't been tested against measurement.", "The remaining notes are on the crystal's structure and ground state.", "r²SCAN can give a metal moments that are too large, or that the real one lacks, and can choose the wrong order."], "values": {"unscreened_plasma_energy_of_free_electrons_eV": 2.37, "least_unscreened_plasma_energy_over_polarisations_eV": 1.3, "polarisation_of_plasmon_and_onset": "across c", "lowest_plasmon_eV": 9.3, "interband_onset_eV": null, "reflectance_percent": {"450 nm": 50, "550 nm": 55, "633 nm": 61, "650 nm": 62}, "permittivity_at_633_nm": {"ε1": -6.8, "ε2": 12}, "interband_ε2": {"0.5 eV": 29, "0.75 eV": 38, "1 eV": 33, "1.25 eV": 27, "1.5 eV": 21, "2 eV": 11, "3 eV": 5.3, "5 eV": 3.0}, "plasmonic_quality_−ε1/ε2_at_633_nm": 0.58, "colour_CIELAB": {"L*": 79, "a*": 0, "b*": 6, "C*": 6}, "sunlight_absorbed_by_an_opaque_piece_percent": 42, "daylight_through_a_10_nm_film_percent": 40, "width_of_hyperbolic_range_eV": 0.0, "absorption_of_a_small_sphere_in_water_um2_per_um3": {"400 to 700 nm": 35, "700 to 1350 nm": 5.8}, "mean_interband_ε2_from_800_to_2500_nm": 31}, "structure": {"cell": {"a": 4.069, "c": 10.128}, "sites": [["Sr", "1a", 0, 0, 0], ["Sr", "1b", 0.5, 0.5, 0.3373], ["La", "1a", 0, 0, 0.6186], ["In", "1b", 0.5, 0.5, 0.7979]], "relaxed_in": "r²SCAN", "starting_structure": "a calculated one from the Alexandria database"}, "ground_state": {"method": "r²SCAN", "program": "dft", "energy_above_hull_meV_per_atom": 109, "magnetic_order": "ferromagnetic"}, "notes_on_the_results": {"notes": ["The free electrons' plasma energy is 2.37 eV (2.8 across c and 1.3 along c). The plasmon is given for light polarised across c, where the crystal conducts best. That polarisation's ε₁ first rises through zero at 0.43 eV, but with an ε₂ of 43 that is too damped to count as a plasmon. The lowest zero that is sharp, or has little loss, is the plasmon at 9.30 eV.", "Up to 8 eV, the mean ε₂ of the transitions between bands has a local peak of 40 at 0.8 eV. For light polarised across c, the ε₂ of the transitions between bands is already over 1 at 0.3 eV, the lowest energy that is looked at, so no onset is given. A clear window, in which it stays under 1 just above the plasmon, is looked for only where the plasmon lies under 5 eV.", "At 633 nm, depending on the polarisation, it reflects 63% across c and 58% along c, a contrast of 5 points.", "The absorption of a small sphere of it in water has no strong, clear peak between 0.5 and 5 eV, but rises to 100 μm² per μm³ by 5 eV. The sphere's plasmon needs ε₁ near −3.5 and a small ε₂.", "From 0.88 eV to 1.60 eV, ε₁ is negative for one polarisation and positive for another, and that is the widest of several such stretches. But to count as hyperbolic it has to be larger in size than ε₂ in both, and no such range is 0.05 eV wide. Within that stretch it comes nearest at 1.32 eV, where ε is −9.5 + 27i across c and 9.5 + 26i along c."]}, "run_times": {"this_property": ["r²SCAN single point with independent-particle optics (4 atoms, 1,296 k-points, 324-point k-mesh for the optics, 91 bands, k·p interpolation between the k-points, spin-polarised): 5.7 min on 4 vCPUs (Intel Xeon)."]}}